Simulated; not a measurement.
{"film": "amorphous In–Ga–Zn oxide (In:Ga:Zn = 2:3:1)", "defect": "two H in an oxygen vacancy", "method": "Plane-wave PAW DFT in VASP 6.6.1, with the potentials In_d, Ga_d_GW, Zn, O and H, at 450 eV, in a periodic amorphous cell of about 72 metal atoms, made self-consistent at the one k-point (¼, ¼, ¼). Each run begins with a rough one in PBEsol, which in a charged cell gives a BRMIX warning, as it starts from neutral atoms. Every run is a single point at a structure that r²SCAN relaxed in our DFT code, in a cell that a learned potential had quenched. A defect's structure is a minimum from a search about one site. It needn't be the lowest there, nor its charge the stable one. The cell has one defect for about 100 O, and a uniform background cancels any charge. Its O are matched to the perfect film's by the least movement, which also names any vacant site, and a distance from the defect is from the nearest of that site and its H. r²SCAN and LAK are meta-GGAs, and HSE06 is a screened hybrid. A shift is a core electron's binding energy, as XPS sees it, less its element's mean in the perfect cell. An initial-state shift has no hole, and is that of the depth of r²SCAN's 1s level, for the metals too. A shift with the hole comes from the cost in total energy of taking an electron from one atom's O 1s, In 3d, Ga 2p or Zn 2p shell and out of the cell, while the valence electrons relax, without spin, and the atoms and the other core electrons are held. That cost less the 1s level's depth is set against its mean over eight O, or two atoms of that metal, drawn at random from the perfect cell, and the difference is added to the initial-state shift. A defect's cell is aligned with the perfect one on the levels of the half of the atoms that lie furthest from the defect. The atoms described are any hydroxyl's O, the nearest metal to any H on metal and, where electrons are trapped, the nearby metal or pair of metals whose spheres gain most s electrons in r²SCAN. Beside an H, those must also match the metals that hold the electrons in our DFT code. If that leaves no O or no metal, the most changed one is added, which is that within 4 Å whose 1s level the defect moves most, up or down. In, Ga and Zn count as bonded to O within 2.65, 2.35 and 2.5 Å, and to H within 2.45, 2.2 and 2.25, and H to O within 1.3.", "film's_making": "The film is modelled by 8 cubic, periodic and stoichiometric cells of 174 atoms, with no surface and no hydrogen of their own. A learned potential cooled each from a melt, at 10 K/ps from 1,900 to 700 K, at no pressure. r²SCAN relaxed the cells to zero pressure, though a cube keeps a shear stress of about 1 GPa, and aged them: it put a vacancy (neutral, and +2) or a proton at each O, or a hydride beside each metal atom, relaxed, undid that and relaxed again, and kept any form that was over 0.04 eV lower with no O–O or metal–metal bond. A wider search can still find lower ones. A sputtered or ALD film isn't made so, and its structure may differ.", "known_errors": "An initial-state shift can have the wrong sign beside a defect: in our first 450 or so defects, r²SCAN's hole added 0.4 to 1.0 eV at a hydroxyl, and took 0.3 to 1.0 eV from a metal with trapped electrons, 0.2 ± 0.1 from a hydride's metal and 0.1 ± 0.2 from an O beside a vacancy. Beside a charged defect that was alone, with no free carriers, the shifts would be roughly 0.2 eV higher for each positive charge and lower for each negative one, which can be 100% of them, and that isn't added. The few drawn atoms leave the zero of the shifts with a hole unsure by about 0.04 eV, or 8% of a shift of 0.5 eV. In five defects' cells, a cutoff of 600 eV or four k-points moved r²SCAN's shifts by at most 0.01 eV, or 2% of their mean size. Between gases, such shifts were within about 5% of those of PySCF with all electrons, though each metal had only two or three gases. No larger cell was tried, and no second code has repeated a film.", "lab_check": "Against hydroxyls' measured O 1s shifts in eight crystalline hydroxides and oxyhydroxides, r²SCAN's were 14% (0.16 eV) off on average, mostly too small, which passes our bar of 25%. LAK's and HSE06's were 12% off. In amorphous InGaZnO₄, ZnGa₂O₄ and ZnAl₂O₄, seven separations of O 1s from a metal's line, less the same in that metal's own oxide, were 92% (0.23 eV) off in r²SCAN, which misses that bar, though the sources themselves scatter by 0.1 to 0.3 eV. The shifts of metal–metal bonds in GaSe and InSe had the right sign and were 33% too small, but are too few for a test. No shift at a vacancy or a hydride was checked.", "series": "XPS shifts: pairs of H in oxygen vacancies in amorphous In–Ga–Zn oxide (In:Ga:Zn = 2:3:1)", "cell": {"name": "cell 8, site 137", "atoms_with_no_defect": "In24 Ga36 Zn12 O102", "side_Å": 12.92, "film's_density_g/cm³": 5.81}, "charge": "0", "hydrogen_is": "two H on metals", "metals_about_the_vacant_site_in_the_perfect_film": "In2Ga2", "atoms_within_4_Å_of_the_defect_or_described_below,_by_their_numbers_in_this_cell,_xyz_in_Å": "the vacant site: 0.28 -0.01 -1.39; H 173: 0.00 0.00 0.00; H 174: 0.56 -1.19 -1.82; Ga 55: -0.83 -1.73 -2.11; In 4: -1.56 0.84 -0.39; In 9: 2.46 -0.87 -0.88; O 112: 2.18 0.99 -1.79; O 150: 2.66 -1.89 -2.74; O 148: 0.33 -0.29 -4.07; Ga 26: 1.27 1.19 -3.34; Ga 49: 0.98 -1.21 2.03; In 1: 1.26 1.87 1.27; O 84: -0.80 2.33 0.84; O 76: 1.54 -2.13 0.56; O 77: -1.14 -2.88 -0.56; O 78: -2.30 -0.63 -1.98; O 152: -1.05 -3.16 -3.23; O 85: 0.96 0.42 2.75; O 136: -1.79 1.95 -2.21; O 99: 2.81 0.47 0.85; O 90: -2.89 -0.40 0.70; O 167: -0.86 -1.86 2.24; Ga 52: -2.11 -2.08 0.83; In 5: 0.68 -4.03 -0.01; In 22: 2.36 -1.17 -4.72; Ga 47: 2.86 -3.69 -2.56; O 108: 0.58 2.94 -3.43; O 123: 1.92 3.20 -0.24; O 169: 2.61 -4.20 -0.82; Ga 44: -0.88 3.56 -2.41; Ga 25: -0.45 -3.30 -4.93", "atoms": [{"line": "O 1s of atom 84", "is": "the most changed O within 4 Å", "neighbours_(and_how_many_O_each_metal_has)": "In at 2.08 Å (4 O), In at 2.10 Å (6 O), In at 2.15 Å (5 O)", "from_the_defect_Å": 2.6, "in_the_perfect_film": "In at 2.05 Å (5 O), In at 2.16 Å (5 O), In at 2.17 Å (6 O)", "moved_from_there_Å": 0.19, "initial-state_shift_in_r²SCAN_eV": -0.78, "of_which_the_change_from_the_perfect_film_eV": -0.38, "shift_with_the_hole_eV": {"r²SCAN": -1.12, "LAK": -1.13, "HSE06": -1.16}}, {"line": "In 3d of atom 4", "is": "the nearest metal to an H on metal", "neighbours": "O at 2.08, 2.12, 2.15 and 2.30 Å; H at 1.82 Å; nearest metal Ga at 3.18 Å", "from_the_defect_Å": 1.82, "in_the_perfect_film": "O at 2.05, 2.12, 2.14, 2.21 and 2.23 Å; nearest metal Ga at 3.03 Å", "moved_from_there_Å": 0.26, "initial-state_shift_in_r²SCAN_eV": 0.0, "of_which_the_change_from_the_perfect_film_eV": -0.11, "shift_with_the_hole_eV": {"r²SCAN": -0.14, "LAK": -0.12, "HSE06": -0.15}}, {"line": "Ga 2p of atom 55", "is": "the nearest metal to an H on metal", "neighbours": "O at 1.83, 1.84 and 1.95 Å; H at 1.52 Å; nearest metal In at 3.11 Å", "from_the_defect_Å": 1.52, "in_the_perfect_film": "O at 1.86, 1.87, 1.94, 2.03 and 2.09 Å; nearest metal In at 3.03 Å", "moved_from_there_Å": 0.4, "initial-state_shift_in_r²SCAN_eV": 0.08, "of_which_the_change_from_the_perfect_film_eV": -0.18, "shift_with_the_hole_eV": {"r²SCAN": -0.07, "LAK": -0.08, "HSE06": -0.1}}], "other_atoms_within_4_Å": {"columns": "the atom (and its neighbours), its distance from the defect in Å, its initial-state shift in r²SCAN, and the change in that from the perfect film, in eV", "rows": ["In 9 (5 O and 1 H, was 6 O) 2.14 -0.17 0.07", "O 112 (InGa2, was In2Ga2) 2.19 -0.42 0.04", "O 150 (In2Ga) 2.40 -0.01 -0.32", "O 148 (In2Ga, was In2Ga2) 2.44 0.20 -0.27", "Ga 26 (4 O, was 5 O) 2.49 0.10 -0.30", "Ga 49 (4 O) 2.56 0.26 -0.05", "In 1 (5 O) 2.59 -0.45 -0.12", "O 76 (In2Ga) 2.68 0.04 -0.04", "O 77 (In2Ga2) 2.71 0.33 0.02", "O 78 (InGa2) 2.72 0.01 0.11", "O 152 (InGa2) 2.91 0.25 0.07", "O 85 (In2Ga) 2.94 -0.25 -0.22", "O 136 (InGa2) 2.96 0.41 0.22", "O 99 (In2Ga) 2.97 -0.51 -0.13", "O 90 (In2Ga) 3.00 -0.05 -0.03", "O 167 (Ga2Zn2) 3.03 0.57 -0.07", "Ga 52 (4 O) 3.08 0.26 0.01", "In 5 (5 O) 3.37 0.21 0.02", "In 22 (6 O) 3.41 0.51 -0.15", "Ga 47 (4 O) 3.48 -0.03 -0.14", "O 108 (Ga3) 3.59 0.81 0.14", "O 123 (InGa2) 3.74 -0.81 -0.18", "O 169 (InGaZn) 3.78 0.23 0.01", "Ga 44 (4 O, was 5 O) 3.89 0.31 0.03", "Ga 25 (4 O) 3.90 0.34 0.03"]}, "initial-state_shifts_in_r²SCAN_of_the_cell's_101_O": {"mean_change_from_the_perfect_film_of_the_16_within_4_Å_eV": -0.06, "greatest_eV": {"here": 0.91, "at_the_same_sites_in_the_perfect_film": 0.98}, "number_over_+0.8_eV": {"here": 2, "at_the_same_sites_in_the_perfect_film": 3}}, "mean_seconds_for_one_hole_on_16_vCPUs,_with_the_last_two_starting_from_r²SCAN's_orbitals": {"the start in PBEsol": 252, "r²SCAN": 395, "LAK": 495, "HSE06": 2681}, "run_times": ["r²SCAN ground state, with core levels and field gradients, in VASP, 2 runs (174 to 175 atoms): 685 to 1,436 s each on 16 vCPUs (AMD EPYC, Intel Xeon).", "single points with a core hole in r²SCAN, then LAK, then HSE06, in VASP, 3 runs (175 atoms): 3,315 to 4,363 s each on 16 vCPUs (Intel Xeon).", "LAK ground state, with core levels and field gradients, in VASP (175 atoms): 910 s on 16 vCPUs (AMD EPYC).", "HSE06 ground state, with core levels and field gradients, in VASP (175 atoms): 2,973 s on 16 vCPUs (Intel Xeon)."]}